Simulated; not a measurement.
{"material": "Pm-3m PaIr₃(100) on Pnma FeB(210)", "family": "joints between two conductors", "design": {"substrate": "FeB", "film": "PaIr3", "fit": 1}, "method": "One abrupt interface between two stoichiometric slabs in vacuum, at 0 K, with the film strained to the substrate. Indices are on the axes of each space group's standard setting. Each crystal was relaxed beforehand in r²SCAN+rVV10 in VASP. The learned potential PET-MAD ranked its faces and endings, and with D3 chose the arrangement, and but for magnetic metals and some other magnets set the film's thinning and inner displacements and each slab's far face, which DFT holds as they are. r²SCAN+rVV10 in our DFT code (PAW, 480 eV, dipole correction) relaxed up to 6 Å on each side of the interface, and the same atoms of each slab alone, for up to three pairs of endings. The values are those of the pair with the highest work of separation less the cost of its two cuts, which is the potential's less what the bare slabs gain in DFT.", "check_against_measurements": {"summary": "The works were compared with published values for 30 pairs. The 6 pairs of solid elements, whose values rest on estimated surface energies, were 0.27 J/m² off (root mean square), but the 24 of a metal on a carbide, nitride or boride, mostly measured as liquid drops and then raised by 28% (the median by which the solid metals' calculated surface energies exceed their liquids' measured surface tensions), were 1.3 J/m² too high on average, and their differences hardly beat predicting none (1.15 against 1.26 J/m²). The work functions of 41 faces, nearly all of elements, were 0.31 eV off, and 0.11 eV too low on average. Works between other compounds, and the distance, are unchecked. About a fifth of the library was added after this comparison: most of its magnets, ordered alloys and semimetals, every crystal of over 24 atoms, and those with Pr, Nd or a noble gas.", "properties": {"work of separation": {"bar": "missed, with an error in a change of 1.18 J/m², against a bar of 0.45 and 1.44 for predicting no change", "least_change_taken_as_resolved": "1.45 J/m²"}, "contact potential": {"bar": "missed, with an error in a change of 0.41 eV, against a bar of 0.30 and 0.82 for predicting no change", "least_change_taken_as_resolved": "0.45 eV"}}}, "warnings": ["r²SCAN often makes a magnetic metal's moments too large, as it may FeB's.", "Nothing tests how far the two crystals would react in time, or whether this interface could be grown. Other faces, endings or oxygen contents can give very different values."], "substrate": {"formula": "FeB", "space_group": "Pnma", "lattice_lengths_A": [5.477, 2.916, 4.067], "face": "(210)", "cells_in_the_ending": 1, "outer_planes_before_relaxing": "Fe₂B₂, Fe₂B₂ at 0.6 Å, Fe₂B₂ at 2.1 Å, Fe₂B₂ at 2.6 Å", "on_the_relaxed_bare_face": "each element's outermost atom lies at a depth of 0.0 Å for B and 0.3 Å for Fe", "bare_work_function_eV": 5.11}, "film": {"formula": "PaIr3", "space_group": "Pm-3m", "lattice_lengths_A": [4.049, 4.049, 4.049], "face": "(100)", "cells_in_the_ending": 1, "outer_planes_before_relaxing": "Ir₂, PaIr at 2.0 Å", "on_the_relaxed_bare_face": "each element's outermost atom lies at a depth of 0.0 Å for Ir and 1.8 Å for Pa", "note": "The lattice lengths are the unstrained crystal's, and the bare levels the strained film's.", "bare_work_function_eV": 5.16}, "fit": "2 cells of PaIr₃(100) on 1 of FeB(210), with [010] along [001], in 32.5 Å² and 72 atoms; the film is strained by +0.4% and −1.2% in the plane and +0.4% along its normal", "values": {"work_of_separation_J_per_m2": 4.84, "shortest_distance_across_A": 2.04, "contact_potential_eV": 0.05}, "standard_errors": {}, "definitions": {"work_of_separation_J_per_m2": "The energy to part the interface into two relaxed slabs, with the film still strained.", "shortest_distance_across_A": "The shortest distance between an atom of the substrate and one of the film.", "contact_potential_eV": "The film's work function less the substrate's, on the bare faces that join."}, "search": ["the learned potential PET-MAD, with D3's dispersion, relaxed 30 placings of 3 pairs of endings, and has a work of separation of 5.82 J/m² for this one", "FeB ends, before relaxing and in one cell of its face, in Fe₂B₂, Fe₂B₂ at 0.6 Å, Fe₂B₂ at 2.1 Å, Fe₂B₂ at 2.6 Å", "PaIr₃ ends, before relaxing and in one cell of its face, in Ir₂, PaIr at 2.0 Å", "the potential has no spin, and was given Cr in place of Fe", "in the search, magnetic FeB kept its bulk's structure throughout"], "other_endings": ["in the same DFT with PaIr₃ ending in PaIr, Ir₂ at 2.0 Å, which ranks 0.43 J/m² behind: contact potential −0.95 eV and work of separation 4.41 J/m², with a bare work function of 4.16 eV for PaIr₃ and Ir–B nearest across (its joined cell's furthest atom, of Fe, moved 0.13 Å)"], "bonding": "shortest distance across 2.04 Å (Ir–B, the film's atom first); contacts within 1.17 times their covalent radii and 0.7 Å of both atoms' shortest: Ir–B 18.4 per nm² at 2.04–2.32 Å, Ir–Fe 18.4 per nm² at 2.54–2.89 Å", "magnetism": ["bulk FeB is ferromagnetic, with 2.2 µB on Fe and 2.0 µB for each formula unit, which came lowest from 10 collinear starts in VASP's r²SCAN before it was relaxed, by 5 meV for each magnetic atom; longer and non-collinear orders weren't tried, and the real crystal's may differ", "in our DFT code's spheres, which differ from VASP's, its magnetic atoms nearest the interface have 2.3 µB on Fe, against 2.1 to 2.2 µB on Fe at the bare face; inside the slab they have 2.1 µB on Fe", "with spins started as in the bulk, the joined cell has 51.3 µB, and its parts 49.9"], "moments_of_the_structures_atoms_bohr_magnetons": [-0.14, -0.14, 2.6, 2.6, 2.2, 2.2, -0.06, -0.06, -0.06, -0.06, 2.15, 2.15, 2.13, 2.13, -0.06, -0.06, -0.05, -0.05, 2.1, 2.1, 2.1, 2.1, -0.05, -0.05, -0.06, -0.06, 2.09, 2.08, 2.1, 2.1, -0.05, -0.05, -0.05, -0.05, 2.16, 2.16, 2.15, 2.15, -0.06, -0.06, -0.06, -0.06, 2.32, 2.32, 2.3, 2.3, -0.07, -0.07, 0.01, -0.0, -0.01, 0.0, 0.0, -0.0, 0.0, -0.01, -0.03, 0.01, 0.11, 0.09, 0.01, -0.0, -0.01, 0.0, 0.0, -0.0, 0.0, -0.01, -0.03, 0.01, 0.11, 0.09], "structure": {"cell_A": [[4.067, 0.0, 0.0], [0.0, 8.0, 0.0], [0.0, 0.0, 35.84]], "symbols": "B B Fe Fe Fe Fe B B B B Fe Fe Fe Fe B B B B Fe Fe Fe Fe B B B B Fe Fe Fe Fe B B B B Fe Fe Fe Fe B B B B Fe Fe Fe Fe B B Pa Ir Ir Ir Pa Ir Ir Ir Pa Ir Ir Ir Pa Ir Ir Ir Pa Ir Ir Ir Pa Ir Ir Ir", "substrate_atoms": 48, "positions_from_the_learned_potential_A": [[1.57, 3.65, 6.54], [0.47, 7.65, 6.54], [0.48, 5.51, 6.68], [1.55, 1.51, 6.68], [3.58, 3.11, 7.11], [2.52, 7.11, 7.11], [2.5, 4.98, 7.25], [3.6, 0.98, 7.25], [1.57, 5.77, 8.54], [0.47, 1.77, 8.54], [0.48, 7.64, 8.68], [1.55, 3.64, 8.68], [3.58, 5.23, 9.11], [2.52, 1.23, 9.11], [2.5, 7.1, 9.25], [3.6, 3.1, 9.25], [1.57, 7.9, 10.53], [0.47, 3.9, 10.53], [0.48, 1.76, 10.67], [1.55, 5.76, 10.67], [3.58, 7.36, 11.1], [2.52, 3.36, 11.1], [2.5, 1.23, 11.25], [3.6, 5.23, 11.25], [1.57, 2.02, 12.53], [0.47, 6.02, 12.53], [0.48, 3.89, 12.67], [1.55, 7.89, 12.67], [3.58, 1.48, 13.1], [2.52, 5.48, 13.1], [2.5, 3.35, 13.24], [3.6, 7.35, 13.24], [1.57, 4.15, 14.52], [0.47, 0.15, 14.52], [0.48, 6.01, 14.67], [1.55, 2.01, 14.67], [3.58, 3.61, 15.1], [2.52, 7.61, 15.1], [2.5, 5.48, 15.24], [3.6, 1.48, 15.24], [1.57, 6.27, 16.52], [0.47, 2.27, 16.52], [0.48, 0.14, 16.66], [1.55, 4.14, 16.66], [3.58, 5.74, 17.09], [2.52, 1.74, 17.09], [2.5, 7.6, 17.23], [3.6, 3.6, 17.23], [1.02, 4.08, 29.3], [3.05, 2.08, 29.11], [1.02, 2.08, 27.18], [3.05, 4.08, 27.18], [1.01, 4.08, 25.12], [3.05, 2.08, 25.13], [1.02, 2.08, 23.08], [3.03, 4.08, 23.08], [0.94, 4.09, 21.03], [3.05, 2.08, 21.04], [0.68, 2.16, 18.71], [2.86, 4.04, 19.07], [1.02, 0.08, 29.3], [3.05, 6.08, 29.11], [1.02, 6.08, 27.18], [3.05, 0.08, 27.18], [1.01, 0.08, 25.12], [3.05, 6.08, 25.13], [1.02, 6.08, 23.08], [3.07, 0.08, 23.08], [1.09, 0.09, 21.04], [3.04, 6.08, 21.04], [1.35, 6.16, 18.71], [3.24, 0.04, 19.07]], "relaxed_positions_A": [[1.57, 3.65, 6.54], [0.47, 7.65, 6.54], [0.48, 5.51, 6.68], [1.55, 1.51, 6.68], [3.58, 3.11, 7.11], [2.52, 7.11, 7.11], [2.5, 4.98, 7.25], [3.6, 0.98, 7.25], [1.57, 5.77, 8.54], [0.47, 1.77, 8.54], [0.48, 7.64, 8.68], [1.55, 3.64, 8.68], [3.58, 5.23, 9.11], [2.52, 1.23, 9.11], [2.5, 7.1, 9.25], [3.6, 3.1, 9.25], [1.57, 7.9, 10.53], [0.47, 3.9, 10.53], [0.48, 1.76, 10.67], [1.55, 5.76, 10.67], [3.58, 7.36, 11.1], [2.52, 3.36, 11.1], [2.5, 1.23, 11.25], [3.6, 5.23, 11.25], [1.57, 2.02, 12.53], [0.47, 6.02, 12.53], [0.48, 3.89, 12.67], [1.55, 7.89, 12.67], [3.58, 1.47, 13.1], [2.52, 5.48, 13.1], [2.51, 3.34, 13.25], [3.59, 7.34, 13.25], [1.57, 4.12, 14.52], [0.47, 0.12, 14.52], [0.46, 5.98, 14.67], [1.57, 1.98, 14.67], [3.6, 3.57, 15.12], [2.5, 7.57, 15.12], [2.46, 5.44, 15.23], [3.64, 1.44, 15.23], [1.51, 6.19, 16.59], [0.53, 2.19, 16.59], [0.47, 0.07, 16.65], [1.56, 4.07, 16.65], [3.53, 5.7, 17.0], [2.57, 1.7, 17.0], [2.43, 7.53, 17.28], [3.67, 3.53, 17.28], [1.03, 4.18, 29.23], [3.06, 2.18, 29.04], [1.02, 2.19, 27.12], [3.06, 4.19, 27.11], [1.01, 4.19, 25.05], [3.05, 2.19, 25.06], [1.02, 2.19, 23.05], [3.05, 4.2, 23.04], [1.0, 4.2, 20.98], [3.05, 2.21, 21.01], [0.83, 2.25, 18.77], [3.03, 4.22, 19.09], [1.03, 0.18, 29.23], [3.06, 6.18, 29.04], [1.02, 6.19, 27.12], [3.06, 0.19, 27.11], [1.01, 0.19, 25.05], [3.05, 6.19, 25.06], [1.02, 6.19, 23.05], [3.05, 0.2, 23.04], [1.03, 0.2, 20.98], [3.05, 6.21, 21.0], [1.21, 6.25, 18.77], [3.07, 0.22, 19.09]], "largest_force_eV_per_A": 0.052}, "run_times": ["structure search with the learned potential PET-MAD and D3 (72 atoms): 113 s on 16 vCPUs (AMD EPYC).", "r²SCAN+rVV10 relaxation of a slab in our DFT code, 4 runs (24 to 72 atoms): 120 to 4,047 s each on 16 vCPUs (Intel Xeon).", "r²SCAN+rVV10 single point of a slab in our DFT code, 4 runs (24 to 72 atoms): 177 to 1,966 s each on 16 vCPUs (Intel Xeon).", "r²SCAN+rVV10 relaxation of a slab in our DFT code (48 atoms): 191 s on 16 vCPUs (AMD EPYC).", "r²SCAN+rVV10 single point of a slab in our DFT code (48 atoms): 127 s on 16 vCPUs (AMD EPYC)."]}